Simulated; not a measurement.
{"material": "amorphous SiO₂/largely crystalline HfO₂ with an oxide layer of 50% Ba and 50% Nd", "family": "dipole layers between amorphous silica and largely crystalline hafnia", "design": {"dopant": "Ba", "codopant": "Nd", "share": 50}, "added_cations_1e14_per_cm2": {"Ba": 3.63, "Nd": 3.63}, "method": "Learned potentials made this structure. NEP89 quenched the two films, and PET-MAD relaxed them, and then, with every mass set to 25 u, melted the middle of the stack at 5000 K, held it at 3200 K for 4.5 ps, cooled it to 1400 K in 9 ps and then to 100 K, and relaxed it. r²SCAN in our DFT code at 500 eV (PAW, Γ point, dipole correction) then relaxed it for up to 12 steps, towards 0.12 eV/Å. Atoms tagged 0 stayed where the potentials put them, and those tagged 2 moved as one body. The undoped stacks' and crystalline oxides' values were calculated beforehand in our DFT code, with the same PAW files. A threshold shift is the vacuum step of a blank, which is the same stack with a layer of HfO₂, less this stack's. The learned potential is poor for open 4f shells, so it melted La in place of Nd, and only the DFT relaxation tells the two apart. There Nd is trivalent, with its 4f electrons held in the core, so their levels are left out of the gap.", "check_against_measurements": "This method missed its check: for six elements, differences between mean shifts were 0.32 V off, where 0.25 was allowed and predicting no change gives 0.44. That supports a large change's direction, and not its size. The other quantities are unchecked. No measured shift was compared for Ba. No measured shift was compared for Nd.", "limits": "There is no silicon channel, gate metal or fixed charge, and the layer was put at the interface by hand. The potentials have no explicit long-range electrostatics. PET-MAD's energies favour large dipoles more than r²SCAN's do, so it probably exaggerates differences between layers. The slab's free faces can set its gap. The melt's height is fixed by an assumed volume for each oxide, which the added thickness mostly repeats.", "note": "This is one small glass. Its step scatters from glass to glass by 0.6 to 1.2 V, depending on the layer, so only the mean of many is a prediction. A state's shares are as our DFT code divides it among the atoms, and another division would give other shares.", "caution": "Some of these results are doubtful; see the notes after them.", "zero_of_the_shifts": "The blank only adds HfO₂ to HfO₂, which should shift nothing, yet its vacuum step lies 0.26 ± 0.05 V from that of the stack with no layer, for an unknown cause. So the zero of these shifts is unsure by about that much, and those from the blank were mostly more negative than the measured ones.", "threshold_shift_of_all_cells_V": {"mean": -1.04, "standard_error": 0.076, "cells": 128, "mean_from_the_stack_with_no_layer": -0.775}, "r2SCAN": {"vacuum_step_hafnia_less_silica_eV": 0.188, "slab_gap_eV": 3.786, "highest_filled_state_shares": {"O": 0.95, "Si": 0.02, "Hf": 0.01, "Nd": 0.01, "Ba": 0.02}, "lowest_empty_state_shares": {"O": 0.66, "Si": 0.27, "Hf": 0.0, "Nd": 0.0, "Ba": 0.07}, "threshold_shift_V": -1.815, "largest_force_left_eV_per_angstrom": 0.091, "dopants": {"Ba": {"effective_coordination_number": 5.84, "oxygen_bond_angstrom": 2.697, "share_of_its_oxygens_on_Si": 0.83, "share_of_its_oxygens_on_Hf": 0.33}, "Nd": {"effective_coordination_number": 6.16, "oxygen_bond_angstrom": 2.406, "share_of_its_oxygens_on_Si": 0.53, "share_of_its_oxygens_on_Hf": 0.63}}, "Si_O_Si_bridges": 38, "oxygens_on_one_Si": 20, "O_O_bonds": 0}, "structure_from_the_learned_potentials": {"cell_angstrom": [10.5, 10.5, 30.0], "elements": "O O O Si O Si Si Si O O O O O O Si O Si Si O O O O O O Si O Si O O Si Si Si O Si O O O Si Si O O O O O O O O Si O O O Si O Si O O O O O O Si O Si O Si O Si O Si O Si O O O O O O O Hf O O O O O O Hf Hf Hf O Hf O Hf O O Hf O O O O O O O O O O Hf O O Hf O O O O Hf O Hf Hf O O O O Hf O Hf O O Hf O O O Hf Hf O O Hf Hf Hf Hf O Hf Hf O O Hf Nd O Nd Ba O O Ba Nd Ba O O O O O O Ba O Nd", "tags": "101000111111111001111000110001010101111100111011101011100000001001110000112112112122122211111222121211211222112211112222212112211111212222212221111111111111111111", "positions_angstrom": [[3.903, 8.102, 10.911], [4.009, 0.845, 6.031], [2.489, 5.743, 11.314], [4.506, 9.771, 6.146], [3.148, 3.468, 6.498], [2.521, 4.906, 7.095], [3.324, 4.854, 10.197], [8.576, 2.983, 9.488], [1.066, 9.419, 18.805], [10.456, 8.268, 13.891], [8.593, 2.931, 13.462], [9.257, 2.745, 10.948], [4.866, 5.574, 10.572], [8.462, 6.771, 12.69], [5.769, 1.627, 12.483], [4.399, 2.02, 8.391], [7.486, 9.611, 6.337], [4.469, 0.874, 9.739], [5.087, 0.711, 13.674], [3.071, 10.469, 10.017], [3.539, 2.359, 15.151], [7.993, 0.663, 6.196], [10.472, 0.589, 6.581], [8.596, 8.468, 5.923], [4.263, 7.825, 19.943], [2.294, 7.162, 13.542], [9.773, 7.464, 6.479], [3.448, 8.718, 5.435], [9.188, 4.302, 8.608], [2.584, 9.039, 10.724], [3.411, 1.947, 7.094], [8.114, 7.275, 11.2], [0.634, 7.739, 5.59], [2.628, 5.693, 12.958], [2.069, 1.305, 7.752], [10.028, 0.834, 12.605], [1.923, 9.404, 12.148], [4.796, 1.252, 15.215], [1.497, 8.592, 13.556], [5.641, 3.152, 12.99], [2.666, 6.396, 6.387], [0.243, 10.16, 8.976], [9.191, 8.33, 10.466], [2.986, 3.356, 10.445], [1.557, 4.552, 13.464], [9.349, 5.873, 6.406], [5.671, 10.225, 9.739], [8.835, 1.813, 12.31], [1.42, 8.177, 9.968], [8.902, 1.745, 8.474], [4.776, 1.53, 11.181], [9.834, 4.478, 7.12], [7.847, 5.973, 10.299], [0.815, 4.229, 14.911], [7.042, 3.276, 9.771], [1.863, 9.152, 7.275], [10.144, 7.732, 8.056], [6.03, 9.548, 5.564], [9.42, 3.087, 6.315], [0.948, 4.583, 7.269], [9.185, 1.55, 6.874], [3.348, 5.159, 8.452], [5.203, 7.19, 10.667], [7.209, 9.273, 7.9], [2.166, 7.961, 6.161], [7.298, 1.187, 12.094], [10.432, 8.595, 9.423], [0.641, 2.614, 15.059], [1.078, 0.036, 7.636], [4.611, 9.432, 7.744], [5.838, 8.989, 8.698], [5.655, 7.423, 9.087], [9.14, 9.94, 19.484], [9.073, 1.287, 17.116], [1.763, 4.365, 24.513], [0.525, 6.122, 19.017], [8.44, 4.604, 20.492], [4.202, 0.856, 24.563], [2.175, 2.597, 16.776], [8.349, 7.607, 20.11], [1.798, 2.618, 22.556], [0.737, 4.339, 20.938], [1.762, 0.865, 24.509], [7.014, 7.859, 24.514], [0.767, 0.889, 20.768], [5.639, 4.359, 23.04], [0.391, 4.361, 23.037], [8.308, 6.108, 24.137], [3.188, 4.393, 20.273], [10.274, 0.932, 18.625], [9.02, 2.328, 19.619], [1.955, 6.082, 20.475], [6.439, 0.875, 20.776], [4.204, 4.358, 24.564], [5.639, 0.857, 23.041], [9.452, 0.86, 24.565], [0.889, 2.846, 18.7], [1.8, 9.609, 22.555], [2.044, 9.601, 14.669], [9.455, 4.36, 24.563], [3.426, 2.698, 18.372], [0.636, 7.895, 20.909], [9.771, 2.612, 22.747], [9.727, 8.001, 17.037], [5.997, 2.306, 15.619], [8.306, 9.607, 24.139], [9.776, 9.613, 22.75], [4.522, 2.607, 22.75], [5.073, 4.169, 14.939], [1.328, 0.859, 17.152], [7.049, 6.11, 22.554], [9.774, 6.11, 22.744], [3.122, 7.842, 21.099], [7.25, 2.78, 20.438], [5.718, 7.816, 20.753], [9.936, 4.264, 19.175], [8.304, 2.61, 24.14], [4.524, 9.606, 22.747], [7.05, 9.604, 22.556], [7.014, 4.362, 24.51], [1.764, 7.858, 24.507], [4.739, 4.498, 18.739], [1.8, 6.106, 22.551], [10.044, 8.039, 19.0], [3.821, 9.181, 19.169], [4.524, 6.107, 22.747], [0.388, 0.863, 23.04], [6.448, 9.548, 18.683], [3.295, 0.929, 20.439], [5.865, 4.378, 20.94], [2.12, 9.726, 20.498], [2.18, 2.617, 20.346], [9.456, 7.858, 24.56], [1.736, 4.532, 16.207], [0.391, 7.859, 23.035], [5.642, 7.857, 23.04], [3.055, 6.107, 24.136], [3.054, 2.609, 24.138], [4.204, 7.857, 24.564], [7.093, 6.053, 20.388], [3.056, 9.606, 24.138], [7.048, 2.608, 22.557], [7.011, 0.858, 24.51], [7.385, 9.508, 20.289], [7.398, 4.605, 12.347], [6.484, 7.784, 11.458], [8.3, 3.193, 15.982], [1.987, 1.883, 12.394], [8.97, 4.626, 17.551], [6.259, 5.805, 18.689], [6.401, 5.039, 8.294], [8.945, 6.935, 15.136], [2.776, 8.575, 16.772], [4.052, 5.279, 13.575], [4.552, 4.661, 16.76], [6.126, 2.92, 18.804], [3.722, 6.537, 19.092], [6.875, 4.989, 14.748], [4.484, 0.143, 16.314], [10.178, 0.123, 15.143], [9.904, 4.986, 14.911], [5.006, 0.786, 18.595]]}, "structure_after_r2SCAN": {"cell_angstrom": [10.5, 10.5, 30.0], "elements": "O O O Si O Si Si Si O O O O O O Si O Si Si O O O O O O Si O Si O O Si Si Si O Si O O O Si Si O O O O O O O O Si O O O Si O Si O O O O O O Si O Si O Si O Si O Si O Si O O O O O O O Hf O O O O O O Hf Hf Hf O Hf O Hf O O Hf O O O O O O O O O O Hf O O Hf O O O O Hf O Hf Hf O O O O Hf O Hf O O Hf O O O Hf Hf O O Hf Hf Hf Hf O Hf Hf O O Hf Nd O Nd Ba O O Ba Nd Ba O O O O O O Ba O Nd", "tags": "101000111111111001111000110001010101111100111011101011100000001001110000112112112122122211111222121211211222112211112222212112211111212222212221111111111111111111", "positions_angstrom": [[3.971, 8.188, 10.896], [4.009, 0.845, 6.031], [2.493, 5.988, 11.076], [4.506, 9.771, 6.146], [3.148, 3.468, 6.498], [2.521, 4.906, 7.095], [3.343, 4.936, 10.152], [8.573, 2.986, 9.48], [1.473, 9.931, 18.318], [10.574, 8.325, 13.843], [8.684, 2.604, 13.568], [9.267, 2.873, 10.969], [4.882, 5.606, 10.517], [8.529, 6.974, 12.74], [5.967, 1.872, 12.245], [4.399, 2.02, 8.391], [7.486, 9.611, 6.337], [4.529, 0.905, 9.702], [5.317, 1.017, 13.499], [3.133, 10.512, 9.953], [3.77, 2.783, 14.763], [7.993, 0.663, 6.196], [10.472, 0.589, 6.581], [8.596, 8.468, 5.923], [4.65, 8.446, 19.453], [2.449, 7.37, 13.403], [9.773, 7.464, 6.479], [3.448, 8.718, 5.435], [9.188, 4.302, 8.608], [2.633, 9.076, 10.63], [3.411, 1.947, 7.094], [8.14, 7.34, 11.231], [0.634, 7.739, 5.59], [2.678, 5.93, 12.706], [2.069, 1.305, 7.752], [10.124, 0.738, 12.33], [1.898, 9.496, 11.988], [4.973, 1.644, 14.962], [1.557, 8.744, 13.432], [6.032, 3.419, 12.718], [2.666, 6.396, 6.387], [0.243, 10.16, 8.976], [9.226, 8.347, 10.447], [2.965, 3.468, 10.483], [1.572, 4.807, 13.081], [9.349, 5.873, 6.406], [5.709, 10.245, 9.718], [8.913, 1.724, 12.218], [1.491, 8.198, 9.856], [8.902, 1.745, 8.474], [4.853, 1.683, 11.067], [9.834, 4.478, 7.12], [7.95, 5.955, 10.429], [0.805, 4.38, 14.453], [7.028, 3.207, 9.672], [1.863, 9.152, 7.275], [10.144, 7.732, 8.056], [6.03, 9.548, 5.564], [9.42, 3.087, 6.315], [0.948, 4.583, 7.269], [9.185, 1.55, 6.874], [3.348, 5.159, 8.452], [5.227, 7.203, 10.674], [7.209, 9.273, 7.9], [2.166, 7.961, 6.161], [7.395, 1.204, 11.825], [10.463, 8.597, 9.417], [0.966, 2.783, 14.608], [1.078, 0.036, 7.636], [4.611, 9.432, 7.744], [5.838, 8.989, 8.698], [5.655, 7.423, 9.087], [9.558, 10.538, 19.121], [9.313, 1.74, 16.81], [2.186, 5.002, 23.984], [0.934, 6.75, 18.479], [8.816, 5.273, 19.899], [4.625, 1.493, 24.034], [2.388, 3.109, 16.37], [8.695, 8.228, 19.631], [2.222, 3.255, 22.028], [1.127, 4.986, 20.4], [2.185, 1.502, 23.981], [7.438, 8.496, 23.985], [1.173, 1.516, 20.249], [6.063, 4.996, 22.511], [0.815, 4.998, 22.509], [8.731, 6.745, 23.609], [3.59, 5.016, 19.769], [10.627, 1.538, 18.255], [9.409, 3.014, 19.126], [2.344, 6.71, 19.965], [6.79, 1.524, 20.238], [4.628, 4.995, 24.035], [6.063, 1.494, 22.512], [9.876, 1.498, 24.037], [1.248, 3.48, 18.226], [2.224, 10.246, 22.027], [2.121, 9.846, 14.449], [9.879, 4.997, 24.035], [3.773, 3.259, 17.913], [1.045, 8.475, 20.42], [10.194, 3.25, 22.219], [9.841, 8.507, 16.704], [6.13, 2.677, 15.48], [8.729, 10.245, 23.61], [10.199, 10.25, 22.221], [4.946, 3.245, 22.222], [5.252, 4.517, 14.556], [1.58, 1.414, 16.81], [7.473, 6.747, 22.026], [10.197, 6.747, 22.216], [3.527, 8.462, 20.614], [7.632, 3.419, 19.908], [6.108, 8.446, 20.225], [10.33, 4.942, 18.619], [8.728, 3.247, 23.612], [4.948, 10.244, 22.219], [7.474, 10.241, 22.028], [7.438, 4.999, 23.982], [2.187, 8.496, 23.978], [5.081, 5.083, 18.23], [2.224, 6.744, 22.023], [10.408, 8.638, 18.568], [4.236, 9.807, 18.692], [4.948, 6.744, 22.219], [0.812, 1.5, 22.512], [6.884, 10.233, 18.128], [3.696, 1.542, 19.948], [6.254, 4.986, 20.392], [2.528, 10.329, 19.977], [2.58, 3.239, 19.831], [9.879, 8.495, 24.031], [1.594, 4.912, 15.77], [0.815, 8.496, 22.507], [6.066, 8.494, 22.512], [3.479, 6.744, 23.607], [3.478, 3.246, 23.61], [4.628, 8.494, 24.035], [7.442, 6.683, 19.845], [3.479, 10.243, 23.609], [7.471, 3.245, 22.029], [7.435, 1.495, 23.982], [7.746, 10.133, 19.767], [8.077, 4.664, 12.482], [6.522, 7.84, 11.405], [8.31, 3.5, 15.884], [2.11, 1.873, 12.316], [9.317, 5.296, 16.982], [6.595, 6.411, 18.135], [6.426, 5.049, 8.354], [9.131, 7.002, 15.118], [3.291, 8.856, 16.352], [4.135, 5.496, 13.226], [4.653, 5.232, 16.289], [6.563, 3.541, 18.204], [4.097, 7.166, 18.593], [7.078, 5.26, 14.563], [4.612, 0.571, 16.068], [10.223, 0.291, 14.969], [9.793, 4.919, 14.301], [5.341, 1.405, 18.17]]}, "notes_on_the_results": {"known_limit": "Where our DFT code holds a lanthanide's 4f shell in the core, it uses pslibrary's PAW files with an added f projector. That projector was set by agreement with VASP, so a repeat in VASP isn't wholly independent. "}, "run_times": ["melt and quench of 2 cells with the learned potential PET-MAD, 64 runs (162 atoms): 2,136 to 4,537 s each on 4 vCPUs (AMD EPYC, Intel Xeon).", "r²SCAN relaxation in our DFT code, 128 runs (162 atoms): 134 to 1,223 s each on 16 vCPUs (AMD EPYC, Intel Xeon).", "HSE06 single point in our DFT code, 4 runs (162 atoms): 414 to 756 s each on 16 vCPUs (AMD EPYC, Intel Xeon)."]}